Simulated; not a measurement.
{"formula": "Sc3ZnGa3", "space_group": "C2/m", "property": "relaxed structure and formation energy", "method": {"name": "r²SCAN", "program": "dft", "known_error": "On alloys and other crystals with few anions or none in our tests, it missed measured formation enthalpies by 0.05 eV per atom and volumes by 1.5% on average. Its competing phases and elements may have used any of our builds. Put on one zero, their energies agreed within 0.13 meV per atom in nine of ten, but about one magnetic run in fifty ended in another state."}, "notes": ["A learned potential took the relaxation's first steps, and DFT finished it. No distortion of lower symmetry was looked for, except any that an order of spins or orbitals brings, so the crystal may be unstable against one.", "The hull is built from a list of measured and predicted phases of these elements, in the same method. Most of those were relaxed by a learned potential and then loosely by DFT, which in a few left the potential's cell as it was.", "In our tests the cohesive energies of 22 transition metals missed by 0.4 eV per atom on average, and a compound carries its elements' errors in proportion.", "The states at the Fermi level are averaged over about 0.1 eV.", "A label such as Sc1 counts that element's sites, in the structure's order.", "The formation energy is relative to hcp Sc (ferromagnetic in r²SCAN, unlike the real metal; the moments lower that metal by about 40 meV per Sc atom), hcp Zn and α-Ga.", "Our list of phases has no other structure of this formula, so none was compared."], "caution": "Some of these results are doubtful; see the notes after them.", "structure": {"cell": {"a": 10.138, "b": 4.14, "c": 13.315, "beta": 109.53}, "sites": [["Sc", "4i", 0.0317, 0, 0.3791], ["Sc", "4i", 0.1012, 0, 0.9216], ["Sc", "4i", 0.2357, 0, 0.2206], ["Zn", "4i", 0.2589, 0, 0.6076], ["Ga", "4i", 0.3715, 0, 0.4506], ["Ga", "4i", 0.3842, 0, 0.9258], ["Ga", "4i", 0.4755, 0, 0.7689]], "relaxed_in": "r²SCAN", "before_relaxation": {"source": "a calculated one from the Alexandria database", "space_group": "C2/m", "cell": {"a": 10.2, "b": 4.177, "c": 13.318, "beta": 109.24}, "sites": [["Sc", "4i", 0.0313, 0, 0.3789], ["Sc", "4i", 0.1014, 0, 0.9215], ["Sc", "4i", 0.235, 0, 0.2193], ["Zn", "4i", 0.2597, 0, 0.6093], ["Ga", "4i", 0.3713, 0, 0.4495], ["Ga", "4i", 0.3823, 0, 0.9264], ["Ga", "4i", 0.4786, 0, 0.7697]]}}, "values": {"formation_energy_eV_per_atom": -0.63, "energy_above_hull_meV_per_atom": 25, "cohesive_energy_eV_per_atom": 3.78, "band_gap_eV": 0.0, "states_at_fermi_level_per_eV_per_atom": 0.48, "unenhanced_sommerfeld_coefficient_mJ_per_K2_per_mol_of_atoms": 1.14, "density_g_per_cm3": 5.16, "volume_Å3_per_atom": 18.81, "magnetic_order": "ferromagnetic", "kind_of_order_is_decided_in_this_method": true, "net_moment_μB_per_formula_unit": 0.6, "dimensions_of_bonding": 3, "is_polar": false, "nearest_neighbours_Å": {"Zn–Ga": 2.44, "Ga–Ga": 2.5, "Sc–Ga": 2.82}, "neighbours": {"Sc1": "7 Ga (2 at 2.84, 4 at 2.98 and 1 at 3.25 Å), 4 Zn (2 at 2.93, 1 at 3.01 and 1 at 3.14 Å) and 5 Sc at 3.41 to 3.77 Å", "Sc2": "7 Ga at 2.85 to 3.04 Å and 8 Sc at 3.31 to 3.77 Å", "Sc3": "6 Ga at 2.82 to 3.02 Å, 2 Zn at 3.07 Å and 7 Sc at 3.31 to 3.75 Å", "Zn": "4 Ga (2 at 2.44, 1 at 2.51 and 1 at 2.70 Å) and 6 Sc at 2.93 to 3.14 Å", "Ga1": "3 Zn (2 at 2.44 and 1 at 2.70 Å), 1 Ga at 2.50 Å and 6 Sc (1 at 2.91, 4 at 2.98 and 1 at 3.25 Å)", "Ga2": "2 Ga at 2.51 and 2.55 Å (98° apart) and 7 Sc at 2.82 to 3.04 Å", "Ga3": "1 Zn at 2.51 Å, 1 Ga at 2.55 Å and 7 Sc (2 at 2.84, 3 at 2.88 and 2 at 3.02 Å)"}, "shortest_distances_of_other_pairs_Å": {"Zn–Zn": 3.49}, "lowest_mixture_of_other_formulas": [{"formula": "ScGa", "space_group": "Cmcm", "share_of_atoms": 0.571, "formation_energy_eV_per_atom": -0.683, "structure_is_from": "the Materials Project"}, {"formula": "ScZnGa", "space_group": "P6_3mc", "share_of_atoms": 0.429, "formation_energy_eV_per_atom": -0.617, "structure_is_from": "our own calculations"}], "energy_above_that_mixture_meV_per_atom": 25}, "notes_on_the_results": {"notes": ["The relaxed crystal is itself among the listed phases, one from Alexandria.", "DFT often gives a metal weak moments that the real one lacks, so this one's may not be real."]}, "run_times": {"relaxation_and_ground_state": ["The learned potential PET-MAD, first guess at the structure, which DFT may not use (14 atoms): 9 s on 4 vCPUs (AMD EPYC).", "r²SCAN single point, 2 runs (14 atoms): 12 s (144 k-points, light settings) and 35 s (36 k-points, spin-polarised) on 4 vCPUs (AMD EPYC).", "r²SCAN single point, 11 runs (14 atoms): from 12 s to 49 s (both of those: 144 k-points, spin-polarised, light settings) on 16 vCPUs (AMD EPYC), summing to 4.5 min.", "r²SCAN relaxation, 3 runs (14 atoms): from 13 s (144 k-points, 4 steps) to 27 s (144 k-points, spin-polarised, 5 steps) on 16 vCPUs (AMD EPYC), summing to 65 s.", "r²SCAN single point with band energies (14 atoms, 400 k-points, bands at 253 k-points, spin-polarised): 62 s on 16 vCPUs (AMD EPYC).", "Together these used 1.8 vCPU-hours."]}}